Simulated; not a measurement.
{"material": "amorphous Al₀.₉Nb₀.₁O₁.₆ on GaN", "family": "amorphous insulators on GaN and silicon carbide", "design": {"channel": "GaN", "host": "Al", "guest": "Nb", "share": 0.1, "nitrogen": 0}, "what": "one periodic stack of amorphous Al₀.₉Nb₀.₁O₁.₆ and GaN(0001), with two interfaces", "formula": "Al43Ga120Nb5H18N120O86", "method": "Quenched from the melt with the learned potential PET-MAD, and partly relaxed in r²SCAN with the channel's inner planes held. The barriers use this stack's line-up, HSE06 edges for the channel, and dielectric-dependent PBE0 edges for the vibrating glass. The channel is two mirrored halves, whose backs are capped with hydrogen and face each other across a gap.", "check_against_measurements": {"summary": "Barriers for holes were compared with 18 photoemission values from three groups, mostly of simple oxides on GaN. A change of insulator within one group's values was 0.63 eV off, against 1.03 eV for predicting no change, but among the metal oxides alone it was hardly better than predicting no change. Barriers for electrons failed the same check (1.6 eV off, no better than no change), and oxynitrides, the interface's own dipole and the other properties are unchecked.", "properties": {"barrier for holes": {"bar": "missed, with an error in a change of 0.63 eV, where 0.5 was allowed and predicting no change gives 1.03", "least_change_taken_as_resolved": "0.65 eV"}}, "failed": {"barrier for electrons": "an error in a change of 1.63 eV, against a bar of 0.50 and 1.60 for predicting no change"}}, "known_limit": "Against 12 measured cases on GaN and SiC, ten of this method's conduction edges were within about 0.8 eV, as often high as low. MgO's was about 3 eV too low, and that of an oxide of Al and Ti 1.5 eV too high. So a change in the barrier for electrons between insulators was no better than predicting none.", "caveats": ["By our own rule, a cell is partly crystallised if its cations' strongest Bragg peak is over half a perfect crystal's. Glassy ones have 0.15 to 0.4 of it, and some lie between.", "The hybrid's gaps of these glasses can miss those of real films by about 2 eV either way. Silica's is 9.9 eV against a measured 8.9 (Afanas'ev and Stesmans, 2000), and MgO's barriers on GaN are 2.3 eV for holes and 0.1 for electrons, against a measured 1.2 and 2.8 (Supardan and colleagues, 2019)."], "against_photoemission": "This very pair wasn't compared. In the check's Al₂O₃ on GaN, the insulator's conduction edge over the channel's valence edge is 0.13 eV above the median of 3 series of measurements (whose values span 0.8 eV), and the barrier for holes is within 0.1 eV of the median of 2 series of measurements (whose values span 0.8 eV). This design may miss by another amount.", "quench_ps": 13.8, "partly_crystallised": false, "strongest_bragg_peak_of_the_cations": 0.201, "barriers_ev": {"electrons": 2.159, "holes": 1.609}, "r2scan_gap_at_one_k_point_ev": 1.984, "largest_force_left_ev_angstrom": 0.067, "structure_from_learned_potential": {"lattice_angstrom": [[9.567, 5.524, 0.0], [-9.567, 5.524, 0.0], [0.0, 0.0, 45.339]], "sites_fractional": [["Ga", 0.9843, 0.4852, 0.6182], ["Ga", 0.1606, 0.8236, 0.6197], ["Ga", 0.9951, 0.996, 0.618], ["Ga", 0.1586, 0.3295, 0.6178], ["Ga", 0.3319, 0.6605, 0.6166], ["Ga", 0.3259, 0.1644, 0.6182], ["Ga", 0.4943, 0.4933, 0.6175], ["Ga", 0.6628, 0.8215, 0.6196], ["Ga", 0.495, 0.9969, 0.621], ["Ga", 0.656, 0.3261, 0.6161], ["Ga", 0.8281, 0.6564, 0.6204], ["Ga", 0.8194, 0.1539, 0.6209], ["N", 0.159, 0.6548, 0.6056], ["N", 0.3251, 0.994, 0.6061], ["N", 0.1589, 0.1623, 0.6042], ["N", 0.3264, 0.4904, 0.6035], ["N", 0.4996, 0.8313, 0.6053], ["N", 0.4903, 0.3258, 0.6028], ["N", 0.6642, 0.6594, 0.6043], ["N", 0.8265, 0.9928, 0.6052], ["N", 0.6616, 0.161, 0.6045], ["N", 0.826, 0.4945, 0.6036], ["N", 0.9939, 0.8268, 0.6062], ["N", 0.9883, 0.3207, 0.6048], ["Ga", 0.1654, 0.6648, 0.5618], ["Ga", 0.3328, 0.9994, 0.5624], ["Ga", 0.1661, 0.1664, 0.5613], ["Ga", 0.3327, 0.4983, 0.5609], ["Ga", 0.5013, 0.8342, 0.562], ["Ga", 0.4985, 0.3325, 0.5607], ["Ga", 0.667, 0.6662, 0.5616], ["Ga", 0.8322, 0.9995, 0.562], ["Ga", 0.6666, 0.1656, 0.5617], ["Ga", 0.8324, 0.4999, 0.5611], ["Ga", 0.9989, 0.8321, 0.5622], ["Ga", 0.998, 0.3311, 0.5617], ["N", 0.0, 0.5, 0.5474], ["N", 0.1667, 0.8333, 0.5474], ["N", 0.0, 0.0, 0.5474], ["N", 0.1667, 0.3333, 0.5474], ["N", 0.3333, 0.6667, 0.5474], ["N", 0.3333, 0.1667, 0.5474], ["N", 0.5, 0.5, 0.5474], ["N", 0.6667, 0.8333, 0.5474], ["N", 0.5, 0.0, 0.5474], ["N", 0.6667, 0.3333, 0.5474], ["N", 0.8333, 0.6667, 0.5474], ["N", 0.8333, 0.1667, 0.5474], ["Ga", 0.0, 0.5, 0.5043], ["Ga", 0.1667, 0.8333, 0.5043], ["Ga", 0.0, 0.0, 0.5043], ["Ga", 0.1667, 0.3333, 0.5043], ["Ga", 0.3333, 0.6667, 0.5043], ["Ga", 0.3333, 0.1667, 0.5043], ["Ga", 0.5, 0.5, 0.5043], ["Ga", 0.6667, 0.8333, 0.5043], ["Ga", 0.5, 0.0, 0.5043], ["Ga", 0.6667, 0.3333, 0.5043], ["Ga", 0.8333, 0.6667, 0.5043], ["Ga", 0.8333, 0.1667, 0.5043], ["N", 0.1667, 0.6667, 0.4902], ["N", 0.3333, 1.0, 0.4902], ["N", 0.1667, 0.1667, 0.4902], ["N", 0.3333, 0.5, 0.4902], ["N", 0.5, 0.8333, 0.4902], ["N", 0.5, 0.3333, 0.4902], ["N", 0.6667, 0.6667, 0.4902], ["N", 0.8333, 1.0, 0.4902], ["N", 0.6667, 0.1667, 0.4902], ["N", 0.8333, 0.5, 0.4902], ["N", 0.0, 0.8333, 0.4902], ["N", 1.0, 0.3333, 0.4902], ["Ga", 0.1667, 0.6667, 0.447], ["Ga", 0.3333, 1.0, 0.447], ["Ga", 0.1667, 0.1667, 0.447], ["Ga", 0.3333, 0.5, 0.447], ["Ga", 0.5, 0.8333, 0.447], ["Ga", 0.5, 0.3333, 0.447], ["Ga", 0.6667, 0.6667, 0.447], ["Ga", 0.8333, 1.0, 0.447], ["Ga", 0.6667, 0.1667, 0.447], ["Ga", 0.8333, 0.5, 0.447], ["Ga", 0.0, 0.8333, 0.447], ["Ga", 1.0, 0.3333, 0.447], ["N", 0.0, 0.5, 0.4329], ["N", 0.1667, 0.8333, 0.4329], ["N", 0.0, 0.0, 0.4329], ["N", 0.1667, 0.3333, 0.4329], ["N", 0.3333, 0.6667, 0.4329], ["N", 0.3333, 0.1667, 0.4329], ["N", 0.5, 0.5, 0.4329], ["N", 0.6667, 0.8333, 0.4329], ["N", 0.5, 0.0, 0.4329], ["N", 0.6667, 0.3333, 0.4329], ["N", 0.8333, 0.6667, 0.4329], ["N", 0.8333, 0.1667, 0.4329], ["Ga", 0.0, 0.5, 0.3897], ["Ga", 0.1667, 0.8333, 0.3897], ["Ga", 0.0, 0.0, 0.3897], ["Ga", 0.1667, 0.3333, 0.3897], ["Ga", 0.3333, 0.6667, 0.3897], ["Ga", 0.3333, 0.1667, 0.3897], ["Ga", 0.5, 0.5, 0.3897], ["Ga", 0.6667, 0.8333, 0.3897], ["Ga", 0.5, 0.0, 0.3897], ["Ga", 0.6667, 0.3333, 0.3897], ["Ga", 0.8333, 0.6667, 0.3897], ["Ga", 0.8333, 0.1667, 0.3897], ["N", 0.1667, 0.6667, 0.3756], ["N", 0.3333, 1.0, 0.3756], ["N", 0.1667, 0.1667, 0.3756], ["N", 0.3333, 0.5, 0.3756], ["N", 0.5, 0.8333, 0.3756], ["N", 0.5, 0.3333, 0.3756], ["N", 0.6667, 0.6667, 0.3756], ["N", 0.8333, 1.0, 0.3756], ["N", 0.6667, 0.1667, 0.3756], ["N", 0.8333, 0.5, 0.3756], ["N", 0.0, 0.8333, 0.3756], ["N", 1.0, 0.3333, 0.3756], ["H", 0.3333, 1.0, 0.3531], ["H", 0.1667, 0.1667, 0.3531], ["H", 0.3333, 0.5, 0.3531], ["H", 0.5, 0.8333, 0.3531], ["H", 0.6667, 0.6667, 0.3531], ["H", 0.6667, 0.1667, 0.3531], ["H", 0.8333, 0.5, 0.3531], ["H", 0.0, 0.8333, 0.3531], ["H", 1.0, 0.3333, 0.3531], ["Ga", 0.009, 0.5085, 0.0002], ["Ga", 0.1727, 0.8441, 0.9985], ["Ga", 0.0038, 0.011, 0.9984], ["Ga", 0.1786, 0.338, 0.9981], ["Ga", 0.3412, 0.6744, 0.0022], ["Ga", 0.3469, 0.1781, 0.9991], ["Ga", 0.5073, 0.5084, 0.0001], ["Ga", 0.6745, 0.8415, 0.0032], ["Ga", 0.5047, 0.0107, 0.0021], ["Ga", 0.6831, 0.3468, 1.0], ["Ga", 0.8395, 0.6729, 0.0028], ["Ga", 0.8332, 0.1698, 0.9992], ["N", 0.1746, 0.6771, 0.0143], ["N", 0.3364, 0.0083, 0.0141], ["N", 0.1759, 0.171, 0.0136], ["N", 0.341, 0.5077, 0.0142], ["N", 0.5067, 0.8429, 0.015], ["N", 0.5123, 0.3445, 0.0137], ["N", 0.6715, 0.6724, 0.0153], ["N", 0.838, 0.0075, 0.0153], ["N", 0.6704, 0.1756, 0.015], ["N", 0.8462, 0.511, 0.016], ["N", 0.0064, 0.8435, 0.0129], ["N", 0.0082, 0.3386, 0.0119], ["Ga", 0.1671, 0.6682, 0.0572], ["Ga", 0.333, 0.0011, 0.0572], ["Ga", 0.1679, 0.167, 0.0565], ["Ga", 0.3339, 0.5002, 0.0573], ["Ga", 0.5006, 0.8346, 0.0579], ["Ga", 0.5018, 0.3345, 0.0569], ["Ga", 0.6667, 0.6666, 0.058], ["Ga", 0.8348, 0.0017, 0.0577], ["Ga", 0.6676, 0.168, 0.0575], ["Ga", 0.8348, 0.5008, 0.0581], ["Ga", 0.0018, 0.8357, 0.0567], ["Ga", 0.0014, 0.3339, 0.0561], ["N", 0.0, 0.5, 0.0714], ["N", 0.1667, 0.8333, 0.0714], ["N", 0.0, 0.0, 0.0714], ["N", 0.1667, 0.3333, 0.0714], ["N", 0.3333, 0.6667, 0.0714], ["N", 0.3333, 0.1667, 0.0714], ["N", 0.5, 0.5, 0.0714], ["N", 0.6667, 0.8333, 0.0714], ["N", 0.5, 0.0, 0.0714], ["N", 0.6667, 0.3333, 0.0714], ["N", 0.8333, 0.6667, 0.0714], ["N", 0.8333, 0.1667, 0.0714], ["Ga", 0.0, 0.5, 0.1146], ["Ga", 0.1667, 0.8333, 0.1146], ["Ga", 0.0, 0.0, 0.1146], ["Ga", 0.1667, 0.3333, 0.1146], ["Ga", 0.3333, 0.6667, 0.1146], ["Ga", 0.3333, 0.1667, 0.1146], ["Ga", 0.5, 0.5, 0.1146], ["Ga", 0.6667, 0.8333, 0.1146], ["Ga", 0.5, 0.0, 0.1146], ["Ga", 0.6667, 0.3333, 0.1146], ["Ga", 0.8333, 0.6667, 0.1146], ["Ga", 0.8333, 0.1667, 0.1146], ["N", 0.1667, 0.6667, 0.1287], ["N", 0.3333, 1.0, 0.1287], ["N", 0.1667, 0.1667, 0.1287], ["N", 0.3333, 0.5, 0.1287], ["N", 0.5, 0.8333, 0.1287], ["N", 0.5, 0.3333, 0.1287], ["N", 0.6667, 0.6667, 0.1287], ["N", 0.8333, 1.0, 0.1287], ["N", 0.6667, 0.1667, 0.1287], ["N", 0.8333, 0.5, 0.1287], ["N", 0.0, 0.8333, 0.1287], ["N", 1.0, 0.3333, 0.1287], ["Ga", 0.1667, 0.6667, 0.1718], ["Ga", 0.3333, 1.0, 0.1718], ["Ga", 0.1667, 0.1667, 0.1718], ["Ga", 0.3333, 0.5, 0.1718], ["Ga", 0.5, 0.8333, 0.1718], ["Ga", 0.5, 0.3333, 0.1718], ["Ga", 0.6667, 0.6667, 0.1718], ["Ga", 0.8333, 1.0, 0.1718], ["Ga", 0.6667, 0.1667, 0.1718], ["Ga", 0.8333, 0.5, 0.1718], ["Ga", 0.0, 0.8333, 0.1718], ["Ga", 1.0, 0.3333, 0.1718], ["N", 0.0, 0.5, 0.186], ["N", 0.1667, 0.8333, 0.186], ["N", 0.0, 0.0, 0.186], ["N", 0.1667, 0.3333, 0.186], ["N", 0.3333, 0.6667, 0.186], ["N", 0.3333, 0.1667, 0.186], ["N", 0.5, 0.5, 0.186], ["N", 0.6667, 0.8333, 0.186], ["N", 0.5, 0.0, 0.186], ["N", 0.6667, 0.3333, 0.186], ["N", 0.8333, 0.6667, 0.186], ["N", 0.8333, 0.1667, 0.186], ["Ga", 0.0, 0.5, 0.2291], ["Ga", 0.1667, 0.8333, 0.2291], ["Ga", 0.0, 0.0, 0.2291], ["Ga", 0.1667, 0.3333, 0.2291], ["Ga", 0.3333, 0.6667, 0.2291], ["Ga", 0.3333, 0.1667, 0.2291], ["Ga", 0.5, 0.5, 0.2291], ["Ga", 0.6667, 0.8333, 0.2291], ["Ga", 0.5, 0.0, 0.2291], ["Ga", 0.6667, 0.3333, 0.2291], ["Ga", 0.8333, 0.6667, 0.2291], ["Ga", 0.8333, 0.1667, 0.2291], ["N", 0.1667, 0.6667, 0.2433], ["N", 0.3333, 1.0, 0.2433], ["N", 0.1667, 0.1667, 0.2433], ["N", 0.3333, 0.5, 0.2433], ["N", 0.5, 0.8333, 0.2433], ["N", 0.5, 0.3333, 0.2433], ["N", 0.6667, 0.6667, 0.2433], ["N", 0.8333, 1.0, 0.2433], ["N", 0.6667, 0.1667, 0.2433], ["N", 0.8333, 0.5, 0.2433], ["N", 0.0, 0.8333, 0.2433], ["N", 1.0, 0.3333, 0.2433], ["H", 0.3333, 1.0, 0.2657], ["H", 0.1667, 0.1667, 0.2657], ["H", 0.3333, 0.5, 0.2657], ["H", 0.5, 0.8333, 0.2657], ["H", 0.6667, 0.6667, 0.2657], ["H", 0.6667, 0.1667, 0.2657], ["H", 0.8333, 0.5, 0.2657], ["H", 0.0, 0.8333, 0.2657], ["H", 1.0, 0.3333, 0.2657], ["O", 0.1022, 0.1758, 0.907], ["Al", 0.1542, 0.1828, 0.6745], ["O", 0.2314, 0.1724, 0.8549], ["O", 0.1407, 0.7497, 0.729], ["O", 0.5067, 0.7123, 0.8093], ["O", 0.4873, 0.9935, 0.961], ["Al", 0.4292, 0.3947, 0.7865], ["Al", 0.9113, 0.7757, 0.8943], ["Al", 0.8325, 0.9717, 0.6749], ["O", 0.1326, 0.7798, 0.6592], ["Al", 0.6446, 0.3062, 0.788], ["Al", 0.217, 0.0684, 0.8243], ["Al", 0.9265, 0.7997, 0.7959], ["O", 0.2056, 0.0116, 0.7554], ["O", 0.9965, 0.4603, 0.8612], ["Al", 0.8608, 0.3497, 0.7347], ["Al", 0.1661, 0.8707, 0.9168], ["Al", 0.2198, 0.3131, 0.8283], ["O", 0.7996, 0.9879, 0.802], ["Al", 0.9841, 0.0924, 0.7989], ["Al", 0.6221, 0.7118, 0.8815], ["Al", 0.4788, 0.88, 0.738], ["Al", 0.0317, 0.3888, 0.6796], ["O", 0.7773, 0.0921, 0.6627], ["O", 0.1501, 0.5629, 0.6911], ["O", 0.6262, 0.319, 0.6558], ["Al", 0.3779, 0.3511, 0.9436], ["O", 0.5263, 0.4957, 0.657], ["O", 0.538, 0.8815, 0.9122], ["O", 0.8209, 0.4464, 0.9111], ["O", 0.1917, 0.8471, 0.9573], ["O", 0.6858, 0.8491, 0.8579], ["O", 0.8202, 0.1659, 0.7552], ["O", 0.858, 0.6551, 0.8653], ["Nb", 0.885, 0.306, 0.8387], ["O", 0.5463, 0.5616, 0.7645], ["O", 0.9703, 0.2976, 0.7123], ["Al", 0.4333, 0.9258, 0.8331], ["O", 0.3137, 0.216, 0.6577], ["Al", 0.7881, 0.2841, 0.9349], ["O", 0.0365, 0.9709, 0.8127], ["O", 0.3832, 0.4808, 0.7059], ["O", 0.2481, 0.7605, 0.9089], ["O", 0.6027, 0.8366, 0.7551], ["Al", 0.4004, 0.47, 0.8801], ["Al", 0.4852, 0.3216, 0.6766], ["O", 0.3121, 0.9827, 0.8167], ["Al", 0.6839, 0.8214, 0.8207], ["Al", 0.6767, 0.6787, 0.9469], ["O", 0.4482, 0.7962, 0.7043], ["Nb", 0.1622, 0.6426, 0.7672], ["O", 0.8348, 0.9841, 0.714], ["Al", 0.5668, 0.2104, 0.7307], ["O", 0.8001, 0.0394, 0.9063], ["O", 0.3738, 0.3366, 0.9048], ["Nb", 0.9517, 0.1454, 0.9297], ["O", 0.128, 0.3219, 0.6599], ["O", 0.2779, 0.2207, 0.8024], ["O", 0.641, 0.8072, 0.9623], ["O", 0.4456, 0.6404, 0.8935], ["O", 0.7143, 0.354, 0.7522], ["Al", 0.649, 0.0459, 0.8917], ["Al", 0.5216, 0.4905, 0.7282], ["O", 0.8874, 0.8415, 0.76], ["O", 0.3834, 0.3264, 0.7501], ["O", 0.7588, 0.3842, 0.9625], ["O", 0.3118, 0.0497, 0.9121], ["O", 0.0098, 0.4775, 0.7575], ["Al", 0.3296, 0.6004, 0.8266], ["O", 0.9763, 0.0313, 0.9598], ["O", 0.5632, 0.0463, 0.7227], ["O", 0.5235, 0.5157, 0.9572], ["Al", 0.6738, 0.6294, 0.6777], ["Al", 0.3972, 0.7885, 0.8864], ["O", 0.628, 0.461, 0.701], ["O", 0.0573, 0.1528, 0.7638], ["O", 0.231, 0.3362, 0.9605], ["Al", 0.7479, 0.829, 0.7367], ["O", 0.5825, 0.408, 0.8062], ["Al", 0.9543, 0.1518, 0.7325], ["O", 0.8229, 0.617, 0.6624], ["Al", 0.2185, 0.1761, 0.7452], ["Al", 0.3428, 0.0048, 0.7766], ["O", 0.4969, 0.1614, 0.7701], ["Al", 0.0528, 0.8456, 0.7452], ["Al", 0.4755, 0.6677, 0.7716], ["O", 0.5724, 0.5458, 0.862], ["O", 0.6545, 0.686, 0.7135], ["Al", 0.6975, 0.5385, 0.8368], ["O", 0.3495, 0.7467, 0.8481], ["O", 0.0024, 0.0324, 0.6592], ["O", 0.6243, 0.166, 0.9166], ["O", 0.9809, 0.821, 0.708], ["O", 0.3798, 0.6429, 0.6543], ["O", 0.1942, 0.6068, 0.8047], ["O", 0.7935, 0.1489, 0.9604], ["Al", 0.5168, 0.8544, 0.9493], ["O", 0.0357, 0.5637, 0.9599], ["O", 0.7648, 0.4187, 0.8442], ["Al", 0.2149, 0.1255, 0.8929], ["O", 0.7665, 0.709, 0.8152], ["O", 0.7605, 0.2519, 0.8037], ["O", 0.0765, 0.9304, 0.8911], ["O", 0.1259, 0.1672, 0.7123], ["O", 0.7222, 0.2674, 0.7018], ["O", 0.7184, 0.8045, 0.6591], ["Al", 0.6317, 0.0968, 0.6846], ["Al", 0.1997, 0.6937, 0.9457], ["O", 0.0289, 0.242, 0.8228], ["O", 0.3204, 0.6267, 0.7512], ["Nb", 0.341, 0.6156, 0.6934], ["O", 0.9193, 0.4195, 0.6567], ["O", 0.3502, 0.8613, 0.7638], ["O", 0.9008, 0.5161, 0.7082], ["O", 0.4415, 0.2071, 0.707], ["O", 0.8103, 0.6542, 0.9621], ["O", 0.4915, 0.9778, 0.8693], ["O", 0.2763, 0.4528, 0.8541], ["O", 0.3246, 0.4606, 0.8023], ["O", 0.0409, 0.7483, 0.7798], ["O", 0.7406, 0.731, 0.9102], ["Nb", 0.0342, 0.6971, 0.6936], ["Al", 0.8825, 0.5588, 0.9425], ["O", 0.3514, 0.7033, 0.9607], ["Al", 0.7147, 0.0796, 0.7868], ["O", 0.774, 0.1739, 0.8633], ["Al", 0.8729, 0.507, 0.8754], ["Al", 0.7681, 0.4267, 0.6803], ["O", 0.4979, 0.0144, 0.6599], ["O", 0.5577, 0.9849, 0.8056], ["Al", 0.4619, 0.1091, 0.9355], ["O", 0.4134, 0.2155, 0.9585], ["O", 0.9893, 0.7118, 0.9192], ["O", 0.9594, 0.3175, 0.9248]]}, "structure_after_r2scan": {"lattice_angstrom": [[9.567, 5.524, 0.0], [-9.567, 5.524, 0.0], [0.0, 0.0, 45.339]], "sites_fractional": [["Ga", 0.9853, 0.485, 0.6183], ["Ga", 0.1613, 0.8227, 0.6197], ["Ga", 0.9959, 0.9955, 0.618], ["Ga", 0.1592, 0.3291, 0.618], ["Ga", 0.3327, 0.6599, 0.6169], ["Ga", 0.3265, 0.164, 0.6181], ["Ga", 0.4952, 0.4929, 0.6176], ["Ga", 0.6638, 0.8209, 0.6196], ["Ga", 0.4957, 0.9957, 0.621], ["Ga", 0.6569, 0.3253, 0.6161], ["Ga", 0.8289, 0.6559, 0.6204], ["Ga", 0.8202, 0.1531, 0.6209], ["N", 0.16, 0.6542, 0.6055], ["N", 0.3259, 0.9937, 0.6062], ["N", 0.1596, 0.1621, 0.6041], ["N", 0.3273, 0.4901, 0.6036], ["N", 0.5004, 0.8301, 0.6054], ["N", 0.4912, 0.3253, 0.6028], ["N", 0.6652, 0.6589, 0.6042], ["N", 0.8272, 0.9922, 0.6052], ["N", 0.6626, 0.1603, 0.6045], ["N", 0.8268, 0.4939, 0.6037], ["N", 0.9945, 0.8263, 0.6062], ["N", 0.989, 0.3203, 0.6049], ["Ga", 0.1657, 0.6649, 0.5619], ["Ga", 0.3329, 0.9995, 0.5624], ["Ga", 0.1662, 0.1665, 0.5613], ["Ga", 0.3327, 0.4983, 0.5611], ["Ga", 0.5012, 0.8341, 0.5622], ["Ga", 0.4987, 0.3326, 0.5608], ["Ga", 0.6671, 0.6661, 0.5616], ["Ga", 0.8322, 0.9994, 0.562], ["Ga", 0.6667, 0.1655, 0.5618], ["Ga", 0.8326, 0.5, 0.5612], ["Ga", 0.9989, 0.8321, 0.5623], ["Ga", 0.9981, 0.3311, 0.5618], ["N", 0.0, 0.5, 0.5474], ["N", 0.1667, 0.8333, 0.5474], ["N", 0.0, 0.0, 0.5474], ["N", 0.1667, 0.3333, 0.5474], ["N", 0.3333, 0.6667, 0.5474], ["N", 0.3333, 0.1667, 0.5474], ["N", 0.5, 0.5, 0.5474], ["N", 0.6667, 0.8333, 0.5474], ["N", 0.5, 0.0, 0.5474], ["N", 0.6667, 0.3333, 0.5474], ["N", 0.8333, 0.6667, 0.5474], ["N", 0.8333, 0.1667, 0.5474], ["Ga", 0.0, 0.5, 0.5043], ["Ga", 0.1667, 0.8333, 0.5043], ["Ga", 0.0, 0.0, 0.5043], ["Ga", 0.1667, 0.3333, 0.5043], ["Ga", 0.3333, 0.6667, 0.5043], ["Ga", 0.3333, 0.1667, 0.5043], ["Ga", 0.5, 0.5, 0.5043], ["Ga", 0.6667, 0.8333, 0.5043], ["Ga", 0.5, 0.0, 0.5043], ["Ga", 0.6667, 0.3333, 0.5043], ["Ga", 0.8333, 0.6667, 0.5043], ["Ga", 0.8333, 0.1667, 0.5043], ["N", 0.1667, 0.6667, 0.4902], ["N", 0.3333, 1.0, 0.4902], ["N", 0.1667, 0.1667, 0.4902], ["N", 0.3333, 0.5, 0.4902], ["N", 0.5, 0.8333, 0.4902], ["N", 0.5, 0.3333, 0.4902], ["N", 0.6667, 0.6667, 0.4902], ["N", 0.8333, 1.0, 0.4902], ["N", 0.6667, 0.1667, 0.4902], ["N", 0.8333, 0.5, 0.4902], ["N", 0.0, 0.8333, 0.4902], ["N", 1.0, 0.3333, 0.4902], ["Ga", 0.1667, 0.6667, 0.447], ["Ga", 0.3333, 1.0, 0.447], ["Ga", 0.1667, 0.1667, 0.447], ["Ga", 0.3333, 0.5, 0.447], ["Ga", 0.5, 0.8333, 0.447], ["Ga", 0.5, 0.3333, 0.447], ["Ga", 0.6667, 0.6667, 0.447], ["Ga", 0.8333, 1.0, 0.447], ["Ga", 0.6667, 0.1667, 0.447], ["Ga", 0.8333, 0.5, 0.447], ["Ga", 0.0, 0.8333, 0.447], ["Ga", 1.0, 0.3333, 0.447], ["N", 0.0, 0.5, 0.4329], ["N", 0.1667, 0.8333, 0.4329], ["N", 0.0, 0.0, 0.4329], ["N", 0.1667, 0.3333, 0.4329], ["N", 0.3333, 0.6667, 0.4329], ["N", 0.3333, 0.1667, 0.4329], ["N", 0.5, 0.5, 0.4329], ["N", 0.6667, 0.8333, 0.4329], ["N", 0.5, 0.0, 0.4329], ["N", 0.6667, 0.3333, 0.4329], ["N", 0.8333, 0.6667, 0.4329], ["N", 0.8333, 0.1667, 0.4329], ["Ga", 0.0, 0.5, 0.3897], ["Ga", 0.1667, 0.8333, 0.3897], ["Ga", 0.0, 0.0, 0.3897], ["Ga", 0.1667, 0.3333, 0.3897], ["Ga", 0.3333, 0.6667, 0.3897], ["Ga", 0.3333, 0.1667, 0.3897], ["Ga", 0.5, 0.5, 0.3897], ["Ga", 0.6667, 0.8333, 0.3897], ["Ga", 0.5, 0.0, 0.3897], ["Ga", 0.6667, 0.3333, 0.3897], ["Ga", 0.8333, 0.6667, 0.3897], ["Ga", 0.8333, 0.1667, 0.3897], ["N", 0.1667, 0.6667, 0.3756], ["N", 0.3333, 1.0, 0.3756], ["N", 0.1667, 0.1667, 0.3756], ["N", 0.3333, 0.5, 0.3756], ["N", 0.5, 0.8333, 0.3756], ["N", 0.5, 0.3333, 0.3756], ["N", 0.6667, 0.6667, 0.3756], ["N", 0.8333, 1.0, 0.3756], ["N", 0.6667, 0.1667, 0.3756], ["N", 0.8333, 0.5, 0.3756], ["N", 0.0, 0.8333, 0.3756], ["N", 1.0, 0.3333, 0.3756], ["H", 0.3333, 1.0, 0.3531], ["H", 0.1667, 0.1667, 0.3531], ["H", 0.3333, 0.5, 0.3531], ["H", 0.5, 0.8333, 0.3531], ["H", 0.6667, 0.6667, 0.3531], ["H", 0.6667, 0.1667, 0.3531], ["H", 0.8333, 0.5, 0.3531], ["H", 0.0, 0.8333, 0.3531], ["H", 1.0, 0.3333, 0.3531], ["Ga", 0.0075, 0.5082, 0.0001], ["Ga", 0.1719, 0.8437, 0.9983], ["Ga", 0.0023, 0.0109, 0.9982], ["Ga", 0.1775, 0.3375, 0.998], ["Ga", 0.3392, 0.6735, 0.002], ["Ga", 0.3454, 0.1775, 0.9991], ["Ga", 0.5063, 0.508, 0.9999], ["Ga", 0.6733, 0.8411, 0.0028], ["Ga", 0.5038, 0.0104, 0.002], ["Ga", 0.6815, 0.3461, 0.9997], ["Ga", 0.8383, 0.6727, 0.0024], ["Ga", 0.8324, 0.1698, 0.9991], ["N", 0.1734, 0.6768, 0.0142], ["N", 0.3357, 0.008, 0.014], ["N", 0.1749, 0.1706, 0.0136], ["N", 0.3403, 0.5076, 0.0141], ["N", 0.5054, 0.8424, 0.0148], ["N", 0.5113, 0.3444, 0.0136], ["N", 0.6705, 0.6723, 0.0151], ["N", 0.8366, 0.0071, 0.0151], ["N", 0.6697, 0.1755, 0.0149], ["N", 0.8447, 0.5105, 0.0157], ["N", 0.0055, 0.8432, 0.0127], ["N", 0.0075, 0.3387, 0.0119], ["Ga", 0.167, 0.6681, 0.0571], ["Ga", 0.3329, 0.0011, 0.0571], ["Ga", 0.1677, 0.1668, 0.0565], ["Ga", 0.3339, 0.5002, 0.0571], ["Ga", 0.5007, 0.8346, 0.0578], ["Ga", 0.5017, 0.3346, 0.0569], ["Ga", 0.6666, 0.6666, 0.0579], ["Ga", 0.8345, 0.0015, 0.0575], ["Ga", 0.6675, 0.1682, 0.0574], ["Ga", 0.8347, 0.5008, 0.0579], ["Ga", 0.0015, 0.8357, 0.0565], ["Ga", 0.0014, 0.3339, 0.0561], ["N", 0.0, 0.5, 0.0714], ["N", 0.1667, 0.8333, 0.0714], ["N", 0.0, 0.0, 0.0714], ["N", 0.1667, 0.3333, 0.0714], ["N", 0.3333, 0.6667, 0.0714], ["N", 0.3333, 0.1667, 0.0714], ["N", 0.5, 0.5, 0.0714], ["N", 0.6667, 0.8333, 0.0714], ["N", 0.5, 0.0, 0.0714], ["N", 0.6667, 0.3333, 0.0714], ["N", 0.8333, 0.6667, 0.0714], ["N", 0.8333, 0.1667, 0.0714], ["Ga", 0.0, 0.5, 0.1146], ["Ga", 0.1667, 0.8333, 0.1146], ["Ga", 0.0, 0.0, 0.1146], ["Ga", 0.1667, 0.3333, 0.1146], ["Ga", 0.3333, 0.6667, 0.1146], ["Ga", 0.3333, 0.1667, 0.1146], ["Ga", 0.5, 0.5, 0.1146], ["Ga", 0.6667, 0.8333, 0.1146], ["Ga", 0.5, 0.0, 0.1146], ["Ga", 0.6667, 0.3333, 0.1146], ["Ga", 0.8333, 0.6667, 0.1146], ["Ga", 0.8333, 0.1667, 0.1146], ["N", 0.1667, 0.6667, 0.1287], ["N", 0.3333, 1.0, 0.1287], ["N", 0.1667, 0.1667, 0.1287], ["N", 0.3333, 0.5, 0.1287], ["N", 0.5, 0.8333, 0.1287], ["N", 0.5, 0.3333, 0.1287], ["N", 0.6667, 0.6667, 0.1287], ["N", 0.8333, 1.0, 0.1287], ["N", 0.6667, 0.1667, 0.1287], ["N", 0.8333, 0.5, 0.1287], ["N", 0.0, 0.8333, 0.1287], ["N", 1.0, 0.3333, 0.1287], ["Ga", 0.1667, 0.6667, 0.1718], ["Ga", 0.3333, 1.0, 0.1718], ["Ga", 0.1667, 0.1667, 0.1718], ["Ga", 0.3333, 0.5, 0.1718], ["Ga", 0.5, 0.8333, 0.1718], ["Ga", 0.5, 0.3333, 0.1718], ["Ga", 0.6667, 0.6667, 0.1718], ["Ga", 0.8333, 1.0, 0.1718], ["Ga", 0.6667, 0.1667, 0.1718], ["Ga", 0.8333, 0.5, 0.1718], ["Ga", 0.0, 0.8333, 0.1718], ["Ga", 1.0, 0.3333, 0.1718], ["N", 0.0, 0.5, 0.186], ["N", 0.1667, 0.8333, 0.186], ["N", 0.0, 0.0, 0.186], ["N", 0.1667, 0.3333, 0.186], ["N", 0.3333, 0.6667, 0.186], ["N", 0.3333, 0.1667, 0.186], ["N", 0.5, 0.5, 0.186], ["N", 0.6667, 0.8333, 0.186], ["N", 0.5, 0.0, 0.186], ["N", 0.6667, 0.3333, 0.186], ["N", 0.8333, 0.6667, 0.186], ["N", 0.8333, 0.1667, 0.186], ["Ga", 0.0, 0.5, 0.2291], ["Ga", 0.1667, 0.8333, 0.2291], ["Ga", 0.0, 0.0, 0.2291], ["Ga", 0.1667, 0.3333, 0.2291], ["Ga", 0.3333, 0.6667, 0.2291], ["Ga", 0.3333, 0.1667, 0.2291], ["Ga", 0.5, 0.5, 0.2291], ["Ga", 0.6667, 0.8333, 0.2291], ["Ga", 0.5, 0.0, 0.2291], ["Ga", 0.6667, 0.3333, 0.2291], ["Ga", 0.8333, 0.6667, 0.2291], ["Ga", 0.8333, 0.1667, 0.2291], ["N", 0.1667, 0.6667, 0.2433], ["N", 0.3333, 1.0, 0.2433], ["N", 0.1667, 0.1667, 0.2433], ["N", 0.3333, 0.5, 0.2433], ["N", 0.5, 0.8333, 0.2433], ["N", 0.5, 0.3333, 0.2433], ["N", 0.6667, 0.6667, 0.2433], ["N", 0.8333, 1.0, 0.2433], ["N", 0.6667, 0.1667, 0.2433], ["N", 0.8333, 0.5, 0.2433], ["N", 0.0, 0.8333, 0.2433], ["N", 1.0, 0.3333, 0.2433], ["H", 0.3333, 1.0, 0.2657], ["H", 0.1667, 0.1667, 0.2657], ["H", 0.3333, 0.5, 0.2657], ["H", 0.5, 0.8333, 0.2657], ["H", 0.6667, 0.6667, 0.2657], ["H", 0.6667, 0.1667, 0.2657], ["H", 0.8333, 0.5, 0.2657], ["H", 0.0, 0.8333, 0.2657], ["H", 1.0, 0.3333, 0.2657], ["O", 0.095, 0.1679, 0.9065], ["Al", 0.1552, 0.1819, 0.6747], ["O", 0.2315, 0.1692, 0.8547], ["O", 0.1389, 0.745, 0.7285], ["O", 0.5052, 0.7074, 0.8089], ["O", 0.4854, 0.9921, 0.961], ["Al", 0.4273, 0.3899, 0.7861], ["Al", 0.9095, 0.7718, 0.8938], ["Al", 0.8335, 0.9699, 0.675], ["O", 0.1325, 0.7787, 0.6589], ["Al", 0.6426, 0.3006, 0.788], ["Al", 0.2161, 0.0634, 0.8243], ["Al", 0.9257, 0.794, 0.7956], ["O", 0.2048, 0.0075, 0.7551], ["O", 0.9925, 0.4546, 0.8608], ["Al", 0.8598, 0.3462, 0.7347], ["Al", 0.1631, 0.8684, 0.9165], ["Al", 0.2189, 0.3085, 0.8281], ["O", 0.7986, 0.9822, 0.8015], ["Al", 0.9829, 0.0864, 0.7989], ["Al", 0.62, 0.7058, 0.8807], ["Al", 0.4799, 0.8776, 0.738], ["Al", 0.0314, 0.3871, 0.6798], ["O", 0.7786, 0.0905, 0.6627], ["O", 0.1486, 0.5608, 0.6917], ["O", 0.6266, 0.3174, 0.6556], ["Al", 0.375, 0.3488, 0.9434], ["O", 0.5278, 0.4949, 0.6568], ["O", 0.5309, 0.8782, 0.9121], ["O", 0.8172, 0.4439, 0.9106], ["O", 0.1888, 0.8439, 0.9571], ["O", 0.6843, 0.8428, 0.8572], ["O", 0.8195, 0.1617, 0.755], ["O", 0.856, 0.6509, 0.8649], ["Nb", 0.8829, 0.2995, 0.8384], ["O", 0.5445, 0.5573, 0.7642], ["O", 0.9698, 0.2948, 0.7123], ["Al", 0.4324, 0.9208, 0.8324], ["O", 0.3139, 0.2146, 0.6576], ["Al", 0.7844, 0.2827, 0.9343], ["O", 0.0355, 0.965, 0.8125], ["O", 0.3835, 0.4786, 0.7057], ["O", 0.2439, 0.7569, 0.9085], ["O", 0.603, 0.8327, 0.755], ["Al", 0.397, 0.4653, 0.8799], ["Al", 0.4853, 0.3192, 0.6765], ["O", 0.3111, 0.9778, 0.8163], ["Al", 0.6827, 0.8155, 0.8201], ["Al", 0.6733, 0.6766, 0.9464], ["O", 0.4543, 0.794, 0.7043], ["Nb", 0.161, 0.6391, 0.7668], ["O", 0.8356, 0.981, 0.714], ["Al", 0.5659, 0.2065, 0.7306], ["O", 0.7923, 0.0317, 0.9063], ["O", 0.3685, 0.3319, 0.9048], ["Nb", 0.9452, 0.1404, 0.9291], ["O", 0.1276, 0.3203, 0.6601], ["O", 0.2752, 0.2146, 0.802], ["O", 0.6365, 0.8044, 0.9619], ["O", 0.4444, 0.6367, 0.8931], ["O", 0.7133, 0.3495, 0.7522], ["Al", 0.6438, 0.0425, 0.8914], ["Al", 0.5208, 0.4863, 0.7281], ["O", 0.8869, 0.8363, 0.7597], ["O", 0.3812, 0.3217, 0.7498], ["O", 0.7536, 0.382, 0.9619], ["O", 0.3087, 0.0473, 0.9123], ["O", 0.0085, 0.4737, 0.7573], ["Al", 0.3287, 0.5958, 0.8262], ["O", 0.9725, 0.0296, 0.9597], ["O", 0.5633, 0.0432, 0.7225], ["O", 0.5204, 0.514, 0.957], ["Al", 0.6744, 0.6276, 0.6777], ["Al", 0.3938, 0.7844, 0.8858], ["O", 0.627, 0.4575, 0.7008], ["O", 0.055, 0.1476, 0.7638], ["O", 0.2284, 0.3343, 0.9604], ["Al", 0.7483, 0.8261, 0.7366], ["O", 0.5799, 0.4027, 0.8058], ["Al", 0.9539, 0.1492, 0.7325], ["O", 0.8235, 0.6149, 0.6624], ["Al", 0.2161, 0.1716, 0.7454], ["Al", 0.3416, 0.0005, 0.7764], ["O", 0.4955, 0.1569, 0.7699], ["Al", 0.0529, 0.8408, 0.7448], ["Al", 0.4737, 0.6631, 0.7712], ["O", 0.5687, 0.5392, 0.8616], ["O", 0.6568, 0.6833, 0.7135], ["Al", 0.6937, 0.5324, 0.8361], ["O", 0.3477, 0.7417, 0.8477], ["O", 0.0034, 0.0319, 0.6591], ["O", 0.6201, 0.1634, 0.9163], ["O", 0.9819, 0.8177, 0.7077], ["O", 0.374, 0.6392, 0.6548], ["O", 0.1953, 0.6031, 0.804], ["O", 0.7935, 0.1505, 0.9603], ["Al", 0.5114, 0.8509, 0.949], ["O", 0.0311, 0.5602, 0.9598], ["O", 0.7617, 0.4137, 0.8435], ["Al", 0.2121, 0.1225, 0.8927], ["O", 0.7644, 0.7029, 0.8145], ["O", 0.7589, 0.2456, 0.8035], ["O", 0.0747, 0.9263, 0.8903], ["O", 0.1259, 0.1656, 0.7123], ["O", 0.722, 0.2643, 0.7017], ["O", 0.7196, 0.8031, 0.6591], ["Al", 0.6324, 0.0935, 0.6847], ["Al", 0.1944, 0.6901, 0.9452], ["O", 0.0272, 0.2355, 0.8227], ["O", 0.3195, 0.6231, 0.7502], ["Nb", 0.3404, 0.6137, 0.6943], ["O", 0.9207, 0.42, 0.6569], ["O", 0.3486, 0.8573, 0.7632], ["O", 0.8987, 0.5127, 0.7083], ["O", 0.4418, 0.204, 0.7066], ["O", 0.8066, 0.6522, 0.9619], ["O", 0.4891, 0.9741, 0.8685], ["O", 0.2739, 0.4484, 0.8538], ["O", 0.3235, 0.4553, 0.802], ["O", 0.0416, 0.7438, 0.7796], ["O", 0.7377, 0.7263, 0.9097], ["Nb", 0.0331, 0.6926, 0.6931], ["Al", 0.8781, 0.5561, 0.9421], ["O", 0.3466, 0.7009, 0.9606], ["Al", 0.7143, 0.0744, 0.7866], ["O", 0.771, 0.169, 0.8633], ["Al", 0.8691, 0.5017, 0.8746], ["Al", 0.767, 0.424, 0.6805], ["O", 0.4992, 0.0105, 0.6599], ["O", 0.5567, 0.9801, 0.8049], ["Al", 0.4588, 0.1069, 0.9355], ["O", 0.4106, 0.2134, 0.9586], ["O", 0.9865, 0.7096, 0.9192], ["O", 0.9534, 0.3119, 0.9233]]}, "definitions": "The barrier for holes is the channel's valence edge less the insulator's, and that for electrons is the insulator's conduction edge less the channel's. By our own rule, the glass's valence edge passes over one filled level for every 20 anions, which in oxides usually puts it 0.2 to 0.7 eV under the highest, and with nitrogen can put it further. Its conduction edge passes over up to as many empty levels that are spread over fewer than ten atoms.", "run_times": ["r²SCAN and HSE06 on the channel's crystal (4 atoms): 11 s on 16 vCPUs (Intel Xeon).", "melt, quench and vibrations of the glass with PET-MAD, 6 runs (120 atoms): 2,654 to 5,078 s each on 4 vCPUs (AMD EPYC).", "r²SCAN relaxation of the glass in the DFT code, 6 runs (120 atoms): 116 to 517 s each on 16 vCPUs (AMD EPYC, Intel Xeon).", "levels of the glass in the DFT code, once with HSE06 and twice with dielectric-dependent PBE0, 6 runs (120 atoms): 138 to 268 s each on 16 vCPUs (AMD EPYC).", "melt and quench of the insulator on the channel with PET-MAD, 10 runs (302 atoms): 1,630 to 3,047 s each on 16 vCPUs (AMD EPYC).", "r²SCAN relaxation of the stack in the DFT code, 10 runs (392 atoms): 337 to 1,024 s each on 16 vCPUs (AMD EPYC, Intel Xeon)."]}